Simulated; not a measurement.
{"material": "amorphous Sn₄₀In₃₃Ge₂₇ oxide", "family": "amorphous oxide semiconductors", "design": {"base": "Sn", "second": "In", "second_percent": 33, "third": "Ge", "third_percent": 27, "fourth": null, "fourth_percent": 0}, "nominal_atomic_percent": {"Ge": 9.52, "In": 11.64, "O": 64.73, "Sn": 14.11}, "method": "One cell of this glass, which learned potentials quenched from the melt and DFT then relaxed. One cell's values scatter about the glass's. Springs kept the hot anions from pairing. So fast a quench leaves more disorder than a real glass has, and the composition may really crystallise or unmix. VASP then calculated the cells in r²SCAN+rVV10 at one k-point, without spin. A cell counts as relaxed if no force is over 0.15 eV/Å. A learned potential proposes how the ions follow a strain or a field, and directions in which it slides are pinned. That can leave one cell's modulus a fifth too high. The moduli are Voigt's averages, an upper bound. Neighbours are counted within 1.32 times the cation's usual distance to its three nearest anions, and their means are over the cations. The mean bond length averages each kind of bond's median. The formation energy is from the elements' crystals and molecules, whose runs had their own cutoff and k-meshes, with no correction. The electrons' responses are plain r²SCAN's. ε∞ is from our DFT code, by perturbation theory on a 3×3×3 mesh, with the cells as VASP had relaxed them. The ions' part of κ is VASP's, with Born charges from a finite field at one k-point. The spectrum is VASP's, of independent electrons on a 3×3×3 mesh, with the empty bands raised by HSE06's shift. Tauc's line is fitted where α is 30,000 to 200,000 per cm, and no gap is given where it ends well below the cells' lowest transitions. The index is at 633 nm, from our DFT code's ε∞, with that spectrum's dispersion.", "check_against_measurements": {"summary": "Against measurements on dense films and bulk glasses of oxides and oxynitrides, this method's mean error, and its root-mean-square error in a change, were: density 1% low and 5% (45 cases); Young's modulus 18% low and 21% (29 cases); index 1% high and 3% (34 cases); dielectric constant κ 3% low and 37% (76 cases); Tauc gap 13% low and 23% (31 cases, and 1 with no value). Over amorphous materials of all sorts, they were 1% high and 2% for 50 bond lengths, and 1% high and 13% for 53 coordination numbers. No formation energy or thermal conductivity was compared. Those cases had ε∞ from VASP's finite field at one k-point, so the index and κ with our DFT code's ε∞ haven't been compared with measurements.", "properties": {"density": {"bar": "met", "least_change_taken_as_resolved": "12%"}, "Young's modulus": {"bar": "missed, with an error in a change of 21% (23% among films), against a bar of 11% and 64% for predicting no change", "least_change_taken_as_resolved": "26%"}, "refractive index": {"bar": "missed, with an error in a change of 4.1% among films, against a bar of 3.5% and 19% for predicting no change", "least_change_taken_as_resolved": "7%"}, "dielectric constant κ": {"bar": "missed, with an error in a change of 37% (45% among films), against a bar of 15% and 90% for predicting no change", "least_change_taken_as_resolved": "57%"}, "mean bond length": {"bar": "missed, with an error in a change of 2.7% among films, against a bar of 2% and 22% for predicting no change", "least_change_taken_as_resolved": "4%"}, "mean coordination number": {"bar": "missed, with an error in a change of 13% (15% among films), against a bar of 10% and 69% for predicting no change", "least_change_taken_as_resolved": "17%"}}}, "atoms_in_the_cell": {"Ge": 10, "In": 12, "O": 66, "Sn": 14}, "density_g_per_cm3": 6.328, "youngs_modulus_gpa": 109.326, "mean_coordination": 5.444, "mean_bond_length_angstrom": 2.027, "formation_energy_ev_per_atom": -1.765, "static_dielectric_constant": 15.69, "refractive_index": 2.095, "bulk_modulus_gpa": 101.202, "shear_modulus_gpa": 41.413, "electronic_dielectric_constant": 4.186, "hse06_gap_between_levels_at_gamma_ev": 2.523, "failures": [], "structure_from_the_learned_potential": {"cubic_cell_side_angstrom": 10.854, "positions_angstrom": {"Ge": [[4.421, 3.952, 1.77], [9.488, 5.296, 8.576], [3.5, 9.799, 6.399], [5.738, 1.834, 10.347], [9.959, 9.371, 2.358], [1.952, 6.171, 5.682], [8.922, 10.303, 5.952], [7.053, 3.66, 3.569], [9.664, 2.247, 7.996], [4.46, 1.661, 5.092]], "In": [[9.738, 4.552, 5.397], [1.605, 3.659, 3.51], [4.471, 7.056, 3.508], [9.839, 1.869, 2.645], [7.103, 7.948, 1.219], [6.644, 9.868, 8.015], [7.478, 4.404, 0.357], [8.092, 0.25, 0.14], [7.807, 7.638, 4.746], [0.239, 8.263, 6.851], [2.359, 1.186, 0.84], [0.554, 3.618, 10.694]], "O": [[10.247, 2.487, 6.346], [3.323, 5.526, 4.548], [7.921, 5.232, 9.34], [6.431, 0.237, 9.709], [4.954, 0.588, 3.67], [2.283, 2.449, 9.967], [10.725, 10.637, 6.603], [7.109, 9.647, 5.271], [8.963, 0.434, 4.473], [10.182, 1.101, 9.224], [6.325, 6.312, 0.156], [2.071, 7.626, 10.188], [7.183, 7.904, 8.11], [4.616, 9.358, 7.825], [9.56, 0.075, 1.578], [4.77, 3.313, 6.107], [1.285, 7.684, 5.051], [0.125, 8.542, 1.159], [1.719, 1.42, 7.539], [5.337, 3.625, 0.305], [7.399, 2.258, 0.025], [6.335, 1.602, 5.43], [7.695, 2.141, 2.964], [8.036, 2.832, 8.137], [1.018, 6.367, 7.347], [4.002, 5.672, 1.792], [7.53, 4.916, 2.447], [4.279, 6.933, 9.185], [2.156, 9.283, 7.627], [2.071, 5.08, 10.459], [10.585, 9.022, 8.836], [0.688, 1.724, 3.781], [4.181, 0.641, 6.561], [3.371, 6.696, 6.767], [2.177, 10.508, 5.286], [10.507, 6.297, 9.57], [9.556, 4.093, 0.773], [3.848, 8.801, 4.921], [3.018, 4.38, 7.706], [10.056, 3.805, 3.459], [4.527, 1.096, 0.593], [2.929, 3.088, 1.98], [5.295, 3.609, 3.313], [6.78, 10.68, 1.877], [2.844, 10.455, 2.217], [1.01, 4.732, 5.236], [9.266, 8.562, 5.997], [8.436, 8.664, 2.869], [8.927, 6.76, 0.971], [5.638, 8.474, 2.618], [8.232, 9.039, 10.608], [4.825, 9.07, 0.126], [2.81, 2.333, 4.919], [9.281, 6.271, 4.134], [7.556, 3.983, 5.238], [2.717, 7.773, 2.515], [10.412, 3.756, 8.769], [5.199, 2.376, 8.687], [6.005, 5.026, 7.565], [0.187, 9.723, 3.64], [0.895, 5.42, 2.128], [0.528, 2.07, 1.169], [9.19, 5.735, 6.956], [8.183, 0.203, 7.349], [5.973, 6.452, 4.874], [2.267, 10.538, 10.0]], "Sn": [[2.223, 6.492, 1.074], [3.238, 2.525, 8.259], [2.493, 6.047, 8.716], [7.009, 0.326, 3.868], [4.712, 5.37, 6.086], [0.819, 10.71, 8.609], [3.516, 8.941, 9.527], [4.807, 10.226, 1.777], [2.088, 9.224, 3.743], [6.608, 3.044, 6.873], [9.915, 7.961, 10.434], [9.665, 5.459, 2.315], [6.261, 6.469, 9.022], [1.033, 1.27, 5.623]]}}, "structure_relaxed_by_dft": {"cubic_cell_side_angstrom": 10.816, "positions_angstrom": {"Ge": [[4.408, 3.934, 1.741], [9.486, 5.194, 8.535], [3.461, 9.786, 6.39], [5.754, 1.828, 10.28], [9.907, 9.321, 2.378], [1.935, 6.128, 5.672], [8.972, 10.308, 5.909], [7.019, 3.668, 3.565], [9.463, 2.029, 7.912], [4.428, 1.701, 5.083]], "In": [[9.693, 4.496, 5.404], [1.597, 3.645, 3.486], [4.457, 7.03, 3.476], [9.798, 1.868, 2.57], [7.07, 7.944, 1.238], [6.624, 9.929, 7.788], [7.464, 4.401, 0.344], [8.138, 0.237, 0.03], [7.789, 7.595, 4.81], [0.221, 8.171, 6.863], [2.364, 1.181, 0.83], [0.532, 3.569, 10.584]], "O": [[10.14, 2.418, 6.299], [3.31, 5.517, 4.525], [7.923, 5.288, 9.323], [6.457, 0.252, 9.563], [4.925, 0.609, 3.681], [2.308, 2.418, 9.909], [10.718, 10.574, 6.562], [7.079, 9.693, 5.408], [8.951, 0.398, 4.389], [10.078, 1.01, 9.248], [6.298, 6.322, 0.156], [2.061, 7.595, 10.159], [7.131, 7.948, 7.988], [4.597, 9.376, 7.791], [9.529, 0.042, 1.554], [4.753, 3.358, 6.029], [1.27, 7.652, 5.05], [0.122, 8.46, 1.188], [1.638, 1.411, 7.526], [5.338, 3.612, 0.282], [7.413, 2.241, 0.02], [6.307, 1.579, 5.477], [7.654, 2.141, 2.972], [7.978, 2.917, 8.137], [1.018, 6.294, 7.347], [3.989, 5.656, 1.772], [7.49, 4.921, 2.437], [4.279, 6.923, 9.149], [2.131, 9.241, 7.607], [2.081, 5.033, 10.447], [10.541, 8.956, 8.825], [0.688, 1.698, 3.722], [4.106, 0.726, 6.605], [3.354, 6.683, 6.761], [2.189, 10.518, 5.249], [10.509, 6.195, 9.564], [9.529, 4.065, 0.785], [3.84, 8.779, 4.924], [3.027, 4.34, 7.688], [9.992, 3.767, 3.458], [4.538, 1.082, 0.554], [2.922, 3.057, 1.964], [5.26, 3.597, 3.299], [6.781, 10.655, 1.865], [2.847, 10.422, 2.212], [0.996, 4.684, 5.229], [9.225, 8.551, 6.015], [8.378, 8.628, 2.93], [8.885, 6.728, 1.0], [5.617, 8.48, 2.649], [8.218, 8.971, 10.572], [4.831, 9.035, 0.142], [2.768, 2.371, 4.93], [9.255, 6.238, 4.155], [7.509, 3.981, 5.244], [2.704, 7.752, 2.508], [10.338, 3.623, 8.699], [5.199, 2.406, 8.629], [5.986, 5.057, 7.549], [0.184, 9.678, 3.654], [0.897, 5.41, 2.17], [0.515, 2.035, 1.111], [9.194, 5.746, 6.936], [8.289, 0.409, 7.289], [5.966, 6.454, 4.855], [2.27, 10.48, 9.981]], "Sn": [[2.198, 6.468, 1.078], [3.225, 2.46, 8.177], [2.503, 5.996, 8.705], [6.979, 0.348, 3.872], [4.703, 5.396, 6.064], [0.814, 10.65, 8.604], [3.529, 8.897, 9.503], [4.809, 10.214, 1.774], [2.084, 9.194, 3.739], [6.54, 3.069, 6.885], [9.89, 7.868, 10.411], [9.634, 5.433, 2.336], [6.28, 6.518, 8.985], [1.005, 1.288, 5.585]]}}, "run_times": ["r²SCAN response to a field in our DFT code, 4 runs (99 to 102 atoms): 25 to 33 s each on one H100."]}